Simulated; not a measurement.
{"material": "amorphous SiO₂/largely crystalline HfO₂ with an oxide layer of Pm, at 3.6×10¹⁴ cations/cm²", "family": "thinner and thicker dipole layers between amorphous silica and largely crystalline hafnia", "design": {"dopant": "Pm", "codopant": null, "share": 50, "cations": 4}, "added_cations_1e14_per_cm2": {"Pm": 3.63}, "method": "Learned potentials made this structure. NEP89 quenched the two films, and PET-MAD relaxed them, and then, with every mass set to 25 u, melted the middle of the stack at 5000 K, held it at 3200 K for 4.5 ps, cooled it to 1400 K in 9 ps and then to 100 K, and relaxed it. r²SCAN in our DFT code at 500 eV (PAW, Γ point, dipole correction) then relaxed it for up to 12 steps, towards 0.12 eV/Å. Atoms tagged 0 stayed where the potentials put them, and those tagged 2 moved as one body. The undoped stacks' and crystalline oxides' values were calculated beforehand in our DFT code, with the same PAW files. A threshold shift is the vacuum step of a blank, which is the same stack with a layer of HfO₂, less this stack's. The learned potential is poor for open 4f shells, so it melted La in place of Pm, and only the DFT relaxation tells the two apart. There Pm is trivalent, with its 4f electrons held in the core, so their levels are left out of the gap. The blank's layer has as many cations as this one. What HSE06 adds to the blank is taken from a blank with eight. No cell was tested for whether bonds still join the silica to the hafnia.", "check_against_measurements": "At this dose the method failed its check. With La, Al and Y, mean shifts from the blank were 0.165 V off, where predicting no shift gives 0.166, though the three came out in the measured order. From the stack with no layer, which wasn't the check's zero, they were 0.05 V off. The measured values were interpolated or scaled from other doses, and the other elements and quantities are unchecked at this one. No measured shift was compared for Pm.", "limits": "There is no silicon channel, gate metal or fixed charge, and the layer was put at the interface by hand. The potentials have no explicit long-range electrostatics. PET-MAD's energies favour large dipoles more than r²SCAN's do, so it probably exaggerates differences between layers. The slab's free faces can set its gap. The melt's height is fixed by an assumed volume for each oxide, which the added thickness mostly repeats.", "note": "This is one small glass. Its step scatters from glass to glass by 0.6 to 1.2 V, depending on the layer, so only the mean of many is a prediction. A state's shares are as our DFT code divides it among the atoms, and another division would give other shares.", "caution": "Some of these results are doubtful; see the notes after them.", "zero_of_the_shifts": "The blank only adds HfO₂ to HfO₂, which should shift nothing, yet its vacuum step lies 0.21 ± 0.05 V from that of the stack with no layer, for an unknown cause. So the zero of these shifts is unsure by about that much, and those from the blank were mostly more negative than the measured ones.", "threshold_shift_of_all_cells_V": {"mean": -0.421, "standard_error": 0.082, "cells": 128, "mean_from_the_stack_with_no_layer": -0.207}, "r2SCAN": {"vacuum_step_hafnia_less_silica_eV": -1.667, "slab_gap_eV": 4.182, "highest_filled_state_shares": {"O": 0.95, "Si": 0.01, "Hf": 0.04, "Pm": 0.01}, "lowest_empty_state_shares": {"O": 0.4, "Si": 0.0, "Hf": 0.6, "Pm": 0.0}, "threshold_shift_V": 0.296, "largest_force_left_eV_per_angstrom": 0.038, "dopants": {"Pm": {"effective_coordination_number": 5.59, "oxygen_bond_angstrom": 2.345, "share_of_its_oxygens_on_Si": 0.53, "share_of_its_oxygens_on_Hf": 0.65}}, "Si_O_Si_bridges": 43, "oxygens_on_one_Si": 10, "O_O_bonds": 0}, "structure_from_the_learned_potentials": {"cell_angstrom": [10.5, 10.5, 28.0], "elements": "O O O O O O O O O Si O O Si Si O Si Si Si O O O O O O O Si O O O O O Si O O O O O O O O O O Si Si Si O Si O O O Si O O O Si Si O O Si Si Si O Si O Si Si O O Si O Si Si O Hf O O O O O O O Hf Hf O O O Hf Hf O Hf O O O Hf Hf O Hf O O O Hf O O O O O O Hf O O O O Hf O O Hf O Hf Hf O O O O Hf O Hf O O O O O Hf O Hf Hf O Hf Hf O Hf O Hf O O O O Pm Pm O O Pm O Pm O", "tags": "1001000100101011101011011101100011011110001100100000001011101111101100002221211212211121211222111111121212112122211111221221121112222212212221221111111111", "positions_angstrom": [[2.744, 2.768, 10.204], [7.977, 2.748, 6.868], [0.426, 9.484, 7.45], [2.326, 4.571, 14.253], [2.584, 2.646, 5.74], [4.185, 0.449, 6.202], [9.515, 9.741, 5.264], [1.628, 5.273, 9.888], [2.039, 4.202, 7.767], [7.746, 1.691, 8.063], [10.062, 9.555, 12.489], [6.371, 1.012, 7.607], [1.911, 1.574, 9.422], [0.568, 9.525, 5.824], [6.55, 4.48, 12.803], [5.341, 5.168, 9.709], [1.349, 3.696, 10.362], [9.56, 9.828, 8.238], [6.711, 8.578, 9.89], [1.297, 8.131, 5.326], [8.375, 6.296, 10.094], [5.63, 0.406, 10.179], [8.597, 4.931, 5.626], [8.082, 8.067, 11.861], [7.521, 2.116, 9.623], [3.737, 3.956, 14.711], [0.085, 3.268, 6.238], [1.884, 8.532, 11.843], [5.863, 6.39, 10.697], [8.351, 9.051, 7.482], [9.152, 0.88, 8.068], [5.559, 10.349, 6.86], [4.277, 5.206, 15.6], [0.538, 2.501, 9.484], [2.138, 6.81, 7.502], [2.0, 0.191, 10.266], [9.542, 9.374, 9.824], [6.227, 2.076, 12.001], [0.666, 3.792, 11.775], [9.245, 4.48, 8.21], [2.243, 1.184, 7.893], [7.773, 6.522, 7.578], [7.224, 7.286, 10.692], [2.848, 9.75, 11.312], [9.147, 3.828, 6.702], [1.614, 5.299, 5.444], [5.457, 3.478, 12.176], [8.038, 7.598, 5.241], [1.598, 0.23, 5.491], [6.657, 4.666, 8.837], [1.607, 3.85, 6.248], [4.051, 5.562, 8.76], [10.165, 6.702, 6.606], [6.602, 9.758, 5.72], [6.862, 1.22, 10.81], [1.216, 6.734, 6.167], [1.46, 9.122, 14.419], [6.522, 2.997, 15.085], [5.343, 9.409, 9.676], [2.69, 1.112, 6.323], [7.032, 4.356, 14.354], [3.338, 0.079, 12.594], [8.918, 9.441, 11.347], [4.019, 8.952, 10.469], [0.76, 8.574, 13.022], [8.066, 5.465, 8.758], [4.943, 4.015, 10.753], [7.97, 0.238, 11.463], [8.619, 6.443, 6.205], [5.19, 9.317, 8.091], [2.451, 5.576, 8.515], [8.099, 9.102, 5.871], [5.557, 4.004, 20.942], [4.088, 7.505, 22.329], [2.792, 2.258, 22.704], [4.175, 5.652, 18.389], [5.234, 9.254, 22.755], [6.778, 5.944, 19.102], [1.765, 4.004, 17.224], [8.087, 4.006, 20.752], [0.261, 5.682, 15.655], [6.674, 5.754, 21.233], [1.423, 2.258, 21.229], [4.245, 2.25, 18.419], [9.467, 5.856, 19.134], [8.167, 5.655, 17.054], [1.425, 9.256, 21.227], [0.251, 5.468, 17.63], [10.486, 2.254, 22.756], [3.111, 0.489, 18.59], [1.617, 7.492, 17.237], [2.793, 9.259, 22.702], [2.791, 5.761, 22.703], [4.088, 0.504, 22.332], [7.957, 4.244, 18.579], [1.764, 0.314, 17.087], [3.117, 3.979, 18.686], [9.625, 7.826, 16.959], [4.285, 3.369, 13.278], [4.35, 7.662, 16.849], [5.579, 9.273, 17.407], [2.838, 7.506, 20.745], [1.693, 9.254, 19.132], [5.232, 5.754, 22.755], [3.846, 2.629, 15.666], [8.042, 5.757, 22.708], [9.75, 0.665, 17.455], [5.609, 2.165, 16.721], [0.307, 4.007, 20.943], [6.871, 9.264, 19.057], [0.308, 7.507, 20.942], [10.486, 9.256, 22.755], [9.338, 7.506, 22.335], [0.273, 7.104, 13.456], [1.708, 2.137, 19.051], [5.802, 5.95, 16.906], [6.832, 0.486, 17.054], [0.331, 9.287, 17.648], [4.086, 4.004, 22.333], [8.088, 0.506, 20.75], [6.894, 7.8, 16.899], [8.044, 2.258, 22.71], [8.089, 7.505, 20.75], [0.643, 2.174, 17.183], [1.736, 5.723, 19.126], [6.675, 2.256, 21.235], [7.348, 2.25, 19.054], [9.396, 9.202, 19.02], [4.359, 0.254, 16.67], [2.837, 0.507, 20.746], [5.56, 0.506, 20.942], [9.34, 0.505, 22.333], [0.309, 0.506, 20.938], [1.423, 5.758, 21.229], [3.093, 7.429, 18.599], [5.234, 2.255, 22.759], [6.676, 9.256, 21.232], [8.136, 0.409, 18.648], [5.562, 7.505, 20.941], [9.338, 4.005, 22.336], [8.043, 9.259, 22.707], [8.262, 7.417, 18.548], [2.835, 4.006, 20.748], [10.485, 5.756, 22.757], [6.583, 5.801, 14.998], [0.886, 2.014, 15.233], [2.269, 6.772, 15.058], [0.21, 3.808, 13.886], [9.745, 3.569, 17.724], [4.195, 9.253, 18.876], [2.753, 0.602, 14.71], [6.171, 3.968, 17.483], [8.783, 6.84, 14.99], [8.622, 4.53, 14.313]]}, "structure_after_r2SCAN": {"cell_angstrom": [10.5, 10.5, 28.0], "elements": "O O O O O O O O O Si O O Si Si O Si Si Si O O O O O O O Si O O O O O Si O O O O O O O O O O Si Si Si O Si O O O Si O O O Si Si O O Si Si Si O Si O Si Si O O Si O Si Si O Hf O O O O O O O Hf Hf O O O Hf Hf O Hf O O O Hf Hf O Hf O O O Hf O O O O O O Hf O O O O Hf O O Hf O Hf Hf O O O O Hf O Hf O O O O O Hf O Hf Hf O Hf Hf O Hf O Hf O O O O Pm Pm O O Pm O Pm O", "tags": "1001000100101011101011011101100011011110001100100000001011101111101100002221211212211121211222111111121212112122211111221221121112222212212221221111111111", "positions_angstrom": [[2.791, 2.825, 10.156], [7.977, 2.748, 6.868], [0.426, 9.484, 7.45], [2.458, 4.942, 14.122], [2.584, 2.646, 5.74], [4.185, 0.449, 6.202], [9.515, 9.741, 5.264], [1.618, 5.288, 9.884], [2.039, 4.202, 7.767], [7.746, 1.691, 8.063], [10.074, 9.705, 12.486], [6.371, 1.012, 7.607], [1.953, 1.611, 9.421], [0.568, 9.525, 5.824], [6.762, 4.599, 12.655], [5.352, 5.21, 9.688], [1.378, 3.708, 10.368], [9.56, 9.828, 8.238], [6.756, 8.652, 9.895], [1.297, 8.131, 5.326], [8.39, 6.326, 10.077], [5.642, 0.471, 10.165], [8.597, 4.931, 5.626], [8.127, 8.108, 11.853], [7.538, 2.156, 9.611], [3.84, 4.3, 14.639], [0.085, 3.268, 6.238], [1.974, 8.712, 11.959], [5.877, 6.459, 10.645], [8.351, 9.051, 7.482], [9.152, 0.88, 8.068], [5.559, 10.349, 6.86], [4.361, 5.566, 15.517], [0.562, 2.503, 9.513], [2.138, 6.81, 7.502], [2.09, 0.261, 10.303], [9.568, 9.39, 9.828], [6.277, 2.154, 12.01], [0.745, 3.76, 11.806], [9.245, 4.48, 8.21], [2.243, 1.184, 7.893], [7.773, 6.522, 7.578], [7.256, 7.335, 10.672], [2.957, 9.894, 11.383], [9.147, 3.828, 6.702], [1.614, 5.299, 5.444], [5.593, 3.606, 12.145], [8.038, 7.598, 5.241], [1.598, 0.23, 5.491], [6.657, 4.666, 8.837], [1.607, 3.85, 6.248], [4.051, 5.562, 8.76], [10.165, 6.702, 6.606], [6.602, 9.758, 5.72], [6.875, 1.279, 10.807], [1.216, 6.734, 6.167], [1.508, 9.455, 14.469], [6.705, 3.265, 14.994], [5.372, 9.462, 9.68], [2.69, 1.112, 6.323], [7.22, 4.599, 14.217], [3.453, 0.257, 12.642], [8.939, 9.497, 11.34], [4.089, 9.024, 10.554], [0.821, 8.845, 13.089], [8.066, 5.465, 8.758], [4.989, 4.062, 10.739], [7.969, 0.276, 11.456], [8.619, 6.443, 6.205], [5.19, 9.317, 8.091], [2.451, 5.576, 8.515], [8.099, 9.102, 5.871], [5.729, 4.339, 20.829], [4.26, 7.84, 22.216], [2.964, 2.593, 22.591], [4.347, 5.986, 18.302], [5.406, 9.59, 22.642], [6.941, 6.272, 18.998], [1.942, 4.32, 17.146], [8.259, 4.341, 20.639], [0.397, 5.906, 15.606], [6.846, 6.09, 21.12], [1.595, 2.593, 21.116], [4.4, 2.554, 18.322], [9.609, 6.189, 19.007], [8.256, 5.954, 16.933], [1.596, 9.592, 21.114], [0.444, 5.788, 17.576], [10.657, 2.59, 22.643], [3.258, 0.811, 18.483], [1.766, 7.755, 17.143], [2.965, 9.594, 22.589], [2.963, 6.096, 22.59], [4.259, 0.84, 22.219], [8.095, 4.562, 18.459], [1.912, 0.65, 16.97], [3.312, 4.305, 18.581], [9.776, 8.121, 16.829], [4.444, 3.665, 13.264], [4.49, 7.984, 16.747], [5.729, 9.592, 17.271], [3.009, 7.842, 20.632], [1.843, 9.579, 18.997], [5.404, 6.089, 22.642], [3.95, 2.966, 15.596], [8.214, 6.092, 22.595], [9.905, 1.0, 17.363], [5.74, 2.478, 16.597], [0.479, 4.342, 20.83], [7.028, 9.577, 18.931], [0.48, 7.842, 20.829], [10.658, 9.591, 22.642], [9.51, 7.841, 22.222], [0.363, 7.374, 13.551], [1.861, 2.458, 18.947], [5.941, 6.261, 16.757], [6.968, 0.811, 16.956], [0.475, 9.601, 17.506], [4.258, 4.339, 22.22], [8.26, 0.841, 20.637], [7.043, 8.12, 16.747], [8.216, 2.593, 22.596], [8.261, 7.84, 20.637], [0.791, 2.508, 17.099], [1.923, 6.046, 19.04], [6.847, 2.592, 21.122], [7.496, 2.574, 18.943], [9.554, 9.52, 18.884], [4.486, 0.565, 16.508], [3.009, 0.842, 20.633], [5.731, 0.842, 20.83], [9.512, 0.84, 22.22], [0.481, 0.841, 20.826], [1.594, 6.093, 21.116], [3.266, 7.757, 18.486], [5.406, 2.59, 22.646], [6.847, 9.591, 21.119], [8.282, 0.735, 18.528], [5.733, 7.84, 20.828], [9.509, 4.341, 22.223], [8.215, 9.594, 22.594], [8.402, 7.751, 18.422], [3.007, 4.342, 20.635], [10.656, 6.092, 22.644], [6.726, 6.039, 14.838], [1.051, 2.366, 15.134], [2.313, 7.063, 15.012], [0.39, 4.127, 13.867], [9.896, 3.893, 17.649], [4.362, 9.593, 18.761], [2.854, 0.908, 14.706], [6.279, 4.285, 17.369], [8.92, 7.03, 14.974], [8.808, 4.812, 14.206]]}, "notes_on_the_results": {"known_limit": "Where our DFT code holds a lanthanide's 4f shell in the core, it uses pslibrary's PAW files with an added f projector. That projector was set by agreement with VASP, so a repeat in VASP isn't wholly independent. "}, "run_times": ["melt and quench of 2 cells with the learned potential PET-MAD, 64 runs (154 atoms): 2,827 to 5,290 s each on 4 vCPUs (AMD EPYC).", "r²SCAN relaxation in our DFT code, 128 runs (154 atoms): 116 to 854 s each on 16 vCPUs (AMD EPYC, Intel Xeon).", "HSE06 single point in our DFT code, 4 runs (154 atoms): 492 to 603 s each on 16 vCPUs (AMD EPYC)."]}